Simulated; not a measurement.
{"formula": "SrCa2PbSe4", "space_group": "P2/m", "property": "Bader charges", "method": {"name": "r²SCAN+rVV10, with Bader's analysis of the density", "program": "our DFT code", "known_error": "In our tests on over 100 crystals, our DFT code's and VASP's mean charges of an element differed by 0.01 e in the median, and by about 0.3 e at most, in perchlorates, where our DFT code's match a calculation with all the electrons."}, "notes": ["Sites are numbered by element in the order of the structure's list, and are given only where an element's atoms differ by 0.05 e or more.", "A Bader charge is not an oxidation state: in a salt it's usually smaller, and in an alloy it also counts how the atoms share the space.", "Our own script averages the atoms' charges, and gives any maximum of the density on a bond between two like atoms of a non-metal or metalloid to those atoms.", "The values leave out spin–orbit coupling.", "The remaining notes are on the crystal's structure and ground state.", "The gap in r²SCAN+rVV10 is typically 20 to 30% too narrow, by our tests.", "With spin–orbit coupling a gap in r²SCAN+rVV10 is usually too narrow, so it needn't be nearer the real one than the gap without."], "structure": {"cell": {"a": 7.403, "b": 4.276, "c": 7.451, "beta": 109.37}, "sites": [["Sr", "1a", 0, 0, 0], ["Ca", "1f", 0, 0.5, 0.5], ["Ca", "1g", 0.5, 0, 0.5], ["Pb", "1e", 0.5, 0.5, 0], ["Se", "2m", 0.2457, 0, 0.7363], ["Se", "2n", 0.2547, 0.5, 0.2634]], "relaxed_in": "r²SCAN+rVV10", "starting_structure": "a calculated one from the Alexandria database"}, "values": {"mean_charges_e": {"Sr": 1.5, "Ca": 1.5, "Pb": 0.97, "Se": -1.37}, "charges_of_unlike_sites_e": {"Se1": -1.32, "Se2": -1.41}, "mean_basin_volumes_Å3": {"Sr": 19.1, "Ca": 14.1, "Pb": 25.5, "Se": 37.4}}, "ground_state": {"method": "r²SCAN+rVV10", "program": "our DFT code", "energy_above_hull_meV_per_atom": 19, "magnetic_order": "none"}, "run_times": {"this_property": ["Our DFT code, r²SCAN+rVV10 single point with Bader charges (8 atoms, 168 k-points): 34 s on 4 vCPUs (Intel Xeon)."]}}